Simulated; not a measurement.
{"material": "amorphous SiO₂/largely crystalline HfO₂ with an oxide layer of 75% Ga and 25% Ti", "family": "dipole layers between amorphous silica and largely crystalline hafnia", "design": {"dopant": "Ga", "codopant": "Ti", "share": 25}, "added_cations_1e14_per_cm2": {"Ga": 5.44, "Ti": 1.81}, "method": "Learned potentials made this structure. NEP89 quenched the two films, and PET-MAD relaxed them, and then, with every mass set to 25 u, melted the middle of the stack at 5000 K, held it at 3200 K for 4.5 ps, cooled it to 1400 K in 9 ps and then to 100 K, and relaxed it. r²SCAN at 500 eV (PAW, Γ point, dipole correction) then relaxed it for up to 12 steps, towards 0.12 eV/Å. Atoms tagged 0 stayed where the potentials put them, and those tagged 2 moved as one body. The undoped stacks' and crystalline oxides' values were calculated beforehand in the DFT code, with the same PAW files. A threshold shift is the vacuum step of a blank, which is the same stack with a layer of HfO₂, less this stack's.", "check_against_measurements": "This method missed its check: for six elements, differences between mean shifts were 0.32 V off, where 0.25 was allowed and predicting no change gives 0.44. That supports a large change's direction, and not its size. The other quantities are unchecked. No measured shift was compared for Ga. Measured with Ti alone, in other stacks: about +0.25 V for 1 nm of its oxide (Maeng et al., Applied Physics Letters 96, 082905, 2010).", "limits": "There is no silicon channel, gate metal or fixed charge, and the layer was put at the interface by hand. The potentials have no explicit long-range electrostatics. PET-MAD's energies favour large dipoles more than r²SCAN's do, so it probably exaggerates differences between layers. The slab's free faces can set its gap. The melt's height is fixed by an assumed volume for each oxide, which the added thickness mostly repeats.", "note": "This is one small glass. Its step scatters from glass to glass by 0.6 to 1.2 V, depending on the layer, so only the mean of many is a prediction. A state's shares are as the DFT code divides it among the atoms, and another division would give other shares.", "zero_of_the_shifts": "The blank only adds HfO₂ to HfO₂, which should shift nothing, yet its vacuum step lies 0.26 ± 0.05 V from that of the stack with no layer, for an unknown cause. So the zero of these shifts is unsure by about that much, and those from the blank were mostly more negative than the measured ones.", "threshold_shift_of_all_cells_V": {"mean": 0.077, "standard_error": 0.066, "cells": 128, "mean_from_the_stack_with_no_layer": 0.342}, "r2SCAN": {"vacuum_step_hafnia_less_silica_eV": -1.95, "slab_gap_eV": 3.082, "highest_filled_state_shares": {"O": 0.96, "Si": 0.0, "Hf": 0.04, "Ti": 0.0, "Ga": 0.0}, "lowest_empty_state_shares": {"O": 0.21, "Si": 0.0, "Hf": 0.06, "Ti": 0.73, "Ga": 0.0}, "threshold_shift_V": 0.125, "largest_force_left_eV_per_angstrom": 0.076, "dopants": {"Ga": {"effective_coordination_number": 3.92, "oxygen_bond_angstrom": 1.856, "share_of_its_oxygens_on_Si": 0.41, "share_of_its_oxygens_on_Hf": 0.59}, "Ti": {"effective_coordination_number": 5.03, "oxygen_bond_angstrom": 1.921, "share_of_its_oxygens_on_Si": 0.0, "share_of_its_oxygens_on_Hf": 0.91}}, "Si_O_Si_bridges": 42, "oxygens_on_one_Si": 12, "O_O_bonds": 0}, "structure_from_the_learned_potentials": {"cell_angstrom": [10.5, 10.5, 29.0], "elements": "O Si O O O O O O Si Si O O O Si O O O Si O O Si O O O Si Si O Si Si Si Si O O O O O O Si Si O Si O Si O O O O O Si Si O O O Si O O O Si O O Si O Si O O Si Si O O O O O Hf O O O Hf O O O O O O O O O Hf O Hf O O O O O O O Hf O O O O O Hf O Hf O O O Hf O Hf Hf Hf O O O Hf O Hf Hf O O O Hf Hf O Hf O Hf O O Hf O O O Hf O Hf Hf Hf O Hf O O O O Ti Ga O Ga O O Ga Ga Ga Ga Ti O O O O O O O O", "tags": "110000110001111101010001101100011000100010010101110001001001010101101000212111222211222212122122111221111212222212121111211221222122111112122111111111111111111111111", "positions_angstrom": [[2.965, 6.586, 13.315], [0.673, 1.244, 9.585], [7.84, 9.416, 5.957], [8.157, 5.403, 7.746], [1.144, 0.239, 6.204], [3.814, 4.537, 5.944], [6.534, 8.406, 10.463], [6.843, 0.781, 9.97], [5.002, 1.686, 6.479], [2.759, 5.348, 6.907], [5.724, 2.92, 5.733], [6.386, 3.1, 13.119], [4.59, 10.208, 10.42], [4.432, 0.178, 11.991], [7.646, 6.146, 11.608], [5.829, 10.202, 12.657], [7.448, 3.324, 9.255], [9.097, 5.378, 11.62], [1.737, 1.59, 8.326], [0.173, 5.601, 15.279], [8.158, 5.497, 6.119], [0.932, 2.723, 6.006], [3.029, 6.828, 6.325], [9.356, 5.039, 10.051], [9.833, 8.233, 12.031], [9.995, 9.21, 9.009], [9.665, 8.582, 10.458], [4.453, 5.934, 13.302], [6.322, 9.556, 6.523], [4.019, 7.942, 6.941], [8.679, 4.283, 8.797], [5.487, 5.881, 10.204], [10.079, 6.608, 12.181], [1.177, 5.092, 6.806], [6.14, 9.698, 8.141], [0.122, 8.522, 5.961], [3.055, 10.018, 12.577], [4.744, 5.787, 8.803], [5.435, 4.437, 6.188], [9.903, 0.354, 9.059], [6.305, 6.928, 11.161], [5.652, 0.36, 5.863], [0.051, 3.935, 6.584], [4.322, 4.483, 12.552], [9.838, 3.474, 7.978], [5.368, 2.985, 10.541], [8.956, 8.503, 7.997], [1.534, 0.229, 10.554], [1.537, 10.368, 12.12], [6.262, 2.229, 9.409], [4.578, 7.365, 8.378], [5.369, 8.294, 6.109], [9.338, 4.465, 5.63], [1.135, 4.457, 16.013], [8.583, 6.984, 5.719], [2.973, 9.179, 6.85], [10.48, 2.324, 10.582], [1.333, 9.26, 6.807], [5.412, 1.902, 8.024], [5.122, 5.804, 14.831], [9.041, 8.372, 6.375], [4.19, 1.755, 12.353], [1.845, 1.586, 6.706], [0.973, 1.242, 12.902], [5.596, 4.886, 7.75], [5.11, 3.098, 12.157], [6.048, 9.833, 9.755], [3.397, 1.702, 6.296], [8.604, 8.681, 13.0], [3.217, 5.222, 8.49], [0.969, 8.95, 8.364], [6.674, 5.241, 5.489], [6.505, 7.805, 23.084], [7.571, 2.924, 16.126], [10.461, 6.066, 23.458], [4.135, 6.099, 19.814], [7.983, 9.788, 18.063], [1.222, 9.583, 19.58], [2.403, 9.562, 23.505], [5.208, 9.554, 23.454], [2.722, 4.307, 21.681], [0.002, 4.318, 21.495], [4.16, 9.585, 19.805], [9.316, 2.596, 19.829], [2.404, 6.056, 23.499], [7.978, 0.808, 21.694], [6.504, 0.805, 23.081], [7.65, 9.559, 23.511], [0.129, 7.919, 19.335], [0.008, 0.809, 21.498], [4.337, 1.083, 17.77], [10.454, 2.57, 23.449], [2.728, 0.807, 21.69], [1.138, 3.135, 15.139], [5.258, 7.799, 21.496], [7.98, 7.812, 21.7], [0.191, 0.745, 19.345], [1.403, 2.506, 19.638], [9.438, 5.954, 19.872], [5.251, 4.304, 21.488], [2.398, 2.561, 23.5], [4.18, 3.969, 17.576], [5.072, 4.45, 19.392], [4.796, 6.785, 17.372], [9.668, 7.454, 16.025], [0.01, 7.823, 21.505], [8.121, 8.905, 15.907], [7.974, 4.313, 21.688], [3.842, 6.056, 21.971], [7.645, 2.558, 23.5], [9.092, 6.062, 21.984], [1.254, 4.311, 23.078], [4.703, 10.454, 16.091], [5.257, 0.801, 21.493], [0.998, 8.076, 15.378], [5.207, 6.05, 23.45], [3.625, 7.967, 18.702], [7.652, 7.64, 18.366], [2.793, 2.401, 18.14], [6.385, 7.653, 16.383], [5.203, 2.557, 23.447], [9.119, 9.602, 19.782], [1.348, 4.02, 17.598], [1.26, 7.812, 23.088], [1.254, 0.811, 23.083], [6.927, 4.507, 18.712], [3.843, 9.558, 21.977], [7.65, 6.055, 23.509], [9.088, 2.562, 21.975], [0.653, 0.135, 15.353], [10.46, 9.57, 23.469], [3.838, 2.558, 21.97], [7.911, 6.235, 16.289], [9.281, 4.171, 17.854], [6.872, 0.961, 18.843], [7.239, 9.85, 13.947], [3.303, 1.013, 15.235], [6.5, 4.306, 23.076], [7.986, 2.602, 17.96], [9.096, 9.562, 21.989], [2.728, 7.81, 21.693], [0.089, 4.121, 19.362], [4.16, 2.593, 19.794], [5.981, 9.346, 17.508], [5.652, 8.805, 14.947], [8.521, 1.272, 13.436], [8.295, 5.897, 18.18], [5.138, 0.656, 19.46], [9.282, 4.04, 12.515], [4.23, 5.323, 16.344], [1.878, 7.129, 18.896], [5.391, 7.001, 12.5], [7.279, 2.308, 14.453], [9.745, 2.251, 12.289], [1.661, 1.489, 14.626], [1.736, 6.652, 14.564], [1.313, 9.726, 16.646], [0.658, 9.06, 12.502], [10.215, 8.997, 17.452], [2.503, 5.391, 15.789], [6.39, 0.767, 15.192], [3.148, 9.098, 16.979], [9.198, 0.953, 17.798], [10.067, 6.583, 17.713], [1.528, 0.887, 17.695]]}, "structure_after_r2SCAN": {"cell_angstrom": [10.5, 10.5, 29.0], "elements": "O Si O O O O O O Si Si O O O Si O O O Si O O Si O O O Si Si O Si Si Si Si O O O O O O Si Si O Si O Si O O O O O Si Si O O O Si O O O Si O O Si O Si O O Si Si O O O O O Hf O O O Hf O O O O O O O O O Hf O Hf O O O O O O O Hf O O O O O Hf O Hf O O O Hf O Hf Hf Hf O O O Hf O Hf Hf O O O Hf Hf O Hf O Hf O O Hf O O O Hf O Hf Hf Hf O Hf O O O O Ti Ga O Ga O O Ga Ga Ga Ga Ti O O O O O O O O", "tags": "110000110001111101010001101100011000100010010101110001001001010101101000212111222211222212122122111221111212222212121111211221222122111112122111111111111111111111111", "positions_angstrom": [[2.994, 6.698, 13.049], [0.684, 1.245, 9.557], [7.84, 9.416, 5.957], [8.157, 5.403, 7.746], [1.144, 0.239, 6.204], [3.814, 4.537, 5.944], [6.621, 8.464, 10.42], [6.852, 0.816, 9.962], [5.002, 1.686, 6.479], [2.759, 5.348, 6.907], [5.724, 2.92, 5.733], [6.417, 3.186, 12.912], [4.596, 10.224, 10.374], [4.471, 0.243, 11.928], [7.724, 6.237, 11.6], [5.903, 10.33, 12.552], [7.448, 3.324, 9.255], [9.149, 5.422, 11.598], [1.737, 1.59, 8.326], [0.21, 5.771, 15.007], [8.158, 5.497, 6.119], [0.932, 2.723, 6.006], [3.029, 6.828, 6.325], [9.368, 5.055, 10.035], [9.913, 8.249, 12.012], [9.995, 9.21, 9.009], [9.656, 8.605, 10.463], [4.466, 6.025, 13.106], [6.322, 9.556, 6.523], [4.019, 7.942, 6.941], [8.679, 4.283, 8.797], [5.596, 5.893, 10.144], [10.176, 6.628, 12.143], [1.177, 5.092, 6.806], [6.14, 9.698, 8.141], [0.122, 8.522, 5.961], [3.113, 10.075, 12.556], [4.744, 5.787, 8.803], [5.435, 4.437, 6.188], [9.903, 0.354, 9.059], [6.384, 6.979, 11.076], [5.652, 0.36, 5.863], [0.051, 3.935, 6.584], [4.31, 4.553, 12.404], [9.838, 3.474, 7.978], [5.296, 3.026, 10.42], [8.956, 8.503, 7.997], [1.564, 0.225, 10.499], [1.6, 10.397, 12.064], [6.259, 2.243, 9.375], [4.578, 7.365, 8.378], [5.369, 8.294, 6.109], [9.338, 4.465, 5.63], [1.176, 4.628, 15.736], [8.583, 6.984, 5.719], [2.973, 9.179, 6.85], [10.516, 2.364, 10.514], [1.333, 9.26, 6.807], [5.412, 1.902, 8.024], [5.159, 5.904, 14.605], [9.041, 8.372, 6.375], [4.192, 1.817, 12.282], [1.845, 1.586, 6.706], [1.025, 1.295, 12.78], [5.596, 4.886, 7.75], [5.089, 3.167, 12.027], [6.071, 9.869, 9.738], [3.397, 1.702, 6.296], [8.756, 8.681, 13.079], [3.217, 5.222, 8.49], [0.969, 8.95, 8.364], [6.674, 5.241, 5.489], [6.642, 7.986, 22.794], [7.659, 3.147, 15.88], [10.598, 6.248, 23.168], [4.239, 6.268, 19.543], [8.074, 9.987, 17.807], [1.328, 9.748, 19.285], [2.54, 9.744, 23.215], [5.345, 9.735, 23.164], [2.858, 4.489, 21.391], [0.139, 4.5, 21.204], [4.261, 9.768, 19.542], [9.44, 2.778, 19.543], [2.541, 6.238, 23.209], [8.114, 0.99, 21.403], [6.64, 0.987, 22.791], [7.786, 9.74, 23.221], [0.228, 8.078, 19.04], [0.145, 0.991, 21.208], [4.45, 1.242, 17.552], [10.59, 2.751, 23.158], [2.864, 0.989, 21.4], [1.158, 3.312, 14.846], [5.395, 7.981, 21.206], [8.117, 7.994, 21.41], [0.305, 0.915, 19.055], [1.529, 2.685, 19.358], [9.581, 6.132, 19.576], [5.388, 4.486, 21.198], [2.534, 2.743, 23.21], [4.256, 4.131, 17.318], [5.18, 4.622, 19.105], [4.865, 6.937, 17.129], [9.732, 7.674, 15.716], [0.147, 8.005, 21.215], [8.185, 9.138, 15.741], [8.111, 4.495, 21.398], [3.979, 6.238, 21.681], [7.782, 2.74, 23.209], [9.229, 6.244, 21.694], [1.391, 4.492, 22.788], [4.781, 10.61, 15.893], [5.394, 0.982, 21.203], [1.113, 8.215, 15.17], [5.344, 6.231, 23.16], [3.729, 8.124, 18.475], [7.738, 7.798, 18.121], [2.899, 2.553, 17.853], [6.465, 7.825, 16.208], [5.339, 2.739, 23.157], [9.236, 9.78, 19.502], [1.432, 4.172, 17.309], [1.396, 7.994, 22.798], [1.391, 0.993, 22.792], [7.033, 4.677, 18.438], [3.98, 9.739, 21.686], [7.786, 6.237, 23.219], [9.224, 2.744, 21.684], [0.748, 0.27, 15.147], [10.596, 9.752, 23.179], [3.975, 2.74, 21.68], [7.997, 6.436, 16.017], [9.399, 4.357, 17.57], [6.982, 1.169, 18.583], [7.354, 10.021, 13.819], [3.385, 1.266, 15.124], [6.636, 4.488, 22.786], [8.102, 2.79, 17.698], [9.233, 9.744, 21.698], [2.865, 7.992, 21.403], [0.213, 4.296, 19.078], [4.275, 2.781, 19.523], [6.045, 9.51, 17.333], [5.731, 8.964, 14.782], [8.568, 1.344, 13.295], [8.415, 6.071, 17.884], [5.259, 0.831, 19.206], [9.322, 4.082, 12.49], [4.261, 5.49, 16.107], [1.973, 7.29, 18.608], [5.424, 7.102, 12.362], [7.338, 2.464, 14.257], [9.827, 2.32, 12.207], [1.745, 1.653, 14.464], [1.757, 6.791, 14.276], [1.425, 9.845, 16.424], [0.755, 9.065, 12.442], [10.305, 9.179, 17.188], [2.546, 5.552, 15.522], [6.486, 0.93, 15.053], [3.271, 9.257, 16.746], [9.297, 1.133, 17.517], [10.151, 6.784, 17.395], [1.633, 1.042, 17.436]]}, "run_times": ["melt and quench of 2 cells with the learned potential PET-MAD, 64 runs (165 atoms): 2,139 to 5,651 s each on 4 vCPUs (AMD EPYC, Intel Xeon).", "r²SCAN relaxation, 128 runs (165 atoms): 107 to 778 s each on 16 vCPUs (AMD EPYC, Intel Xeon).", "HSE06 single point, 4 runs (165 atoms): 545 to 797 s each on 16 vCPUs (AMD EPYC)."]}